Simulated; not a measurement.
{"subject": "Diffusion of one Ru adatom on Cu(111) with Cr in a quarter of its top layer", "series": ["Adatoms on Cu(111) with Cr in a quarter of its top layer, in which the adatom changes", "Ru adatoms on Cu(111), with a solute in a quarter of its top layer, in which the solute changes"], "substrate": "The cell has Cr₄Cu₆₀ and one adatom, in 10.08 × 10.08 Å at 60°, and is 21.7 Å high. It was cut from the fcc crystal (a = 3.564 Å in PBEsol), with close-packed rows along x, and its lowest 32 atoms are held. The added element's arrangement is a chosen model, p(2×2), and wasn't compared with others, such as mixed, clustered or misfitted ones. In PBEsol the slab's moments of over 0.3 μB are all parallel. The clean slab was relaxed in each semilocal method, also from one random shake, which found nothing lower by over 0.02 eV. No other reconstruction was tried, whatever the real face does.", "method": {"PBEsol": "Plane-wave PAW in the DFT code, with a cutoff of 420 eV (the middle of a smooth one), 3 × 3 k-points centred on Γ, Gaussian smearing of 0.15 eV extrapolated to zero, and a dipole correction. Spin is collinear, with a free moment. Each site and saddle is converged to 0.03 eV/Å on DFT's own forces, and each saddle's DFT curvature along its path is negative or nearly zero, unless a doubt says otherwise. Forces had an SCF tolerance of 1e-6 eV an atom, which is looser than the default. Each energy had the default, and the program's search for lower electronic states. In a magnetic slab that search keeps the order of the slab's moments.", "r²SCAN+rVV10": "Converged in the same way at its own lattice constant (-0.1%), with a cutoff of 510 eV. PBEsol's points didn't give its barriers, so it had a search of its own, from those paths.", "RPBE": "Converged in the same way at its own lattice constant (+3.1%), with a cutoff of 420 eV. Its points began at PBEsol's, and it had no search of its own for other sites or paths.", "search": "The learned potential PET-OMat-S v1.0.0, corrected to this case's 43 PBEsol points, proposed the structures. From 10 unlike places it found 1 site and traced 4 paths between sites, and 4 exchanges with one surface atom, of which DFT followed the lowest if it came within about 0.6 eV of the hops. Every energy here is DFT's, but which sites a saddle joins, and the stability of each point in other directions, rest on that corrected potential.", "left_out": "The energies have no zero-point or thermal part, and no spin–orbit coupling. The cell is neutral, and the surface has no defects but those named."}, "known_errors": ["No measurement on a strained, capped, alloyed or partly covered metal was compared. Against 87 measured barriers on flat faces, mostly of metals, r²SCAN+rVV10's median error is 26% (0.08 eV), more often too high than too low, which misses our mark of 20%. Between cases that share an adatom or a substrate and differ by over 0.1 eV, it has the right order in 169 of 186 pairs, with a mean error of 47% of the mean difference. The measurements have errors too, and those of different laboratories sometimes differ severalfold. On the 67 that all three have, the median errors are 25% in r²SCAN+rVV10, 26% in PBEsol and 19% in RPBE.", "Against 26 measured adsorption energies of metal atoms, nearly all on metals, r²SCAN+rVV10's median error is 26% (0.53 eV; always guessing the measured median gives 15%), and it binds too strongly in 21. That misses our mark of 10%.", "A harder search from other starts, begun on another potential, was made for 24 random cases of this sort. It changed none of 31 barriers by over 0.03 eV, and 2 more had a value in only one of the searches. Rearranged structures are only met by chance, and it met one over 0.1 eV below the usual search's lowest in 1 of those cases. In one its lowest site was 1.6 eV (20%) higher.", "In 15 random cases on flat metals, two more layers with a finer k-mesh and more vacuum changed barriers by a mean of 0.01 eV (2% of their mean size) and at most 0.03 eV, and adsorption energies by a mean of 0.04 eV (1% or less of their mean size) and at most 0.14 eV. In 1 case the larger cell gave no barrier. In one more the two cells' lowest sites were unlike structures, 2.8 eV apart.", "In 11 random cases on flat metals, a wider cell changed barriers by a mean of 0.01 eV (3% of their mean size) and at most 0.07 eV, and adsorption energies by a mean of 0.04 eV (1% of their mean size) and at most 0.11 eV. In one more the two cells' lowest sites were unlike structures, 1.1 eV apart."], "meanings": "An adsorption energy is from the clean slab and the free atom, and is negative where the atom binds. A barrier for hopping is the highest saddle on the lowest route that was found from the adatom's lowest site to a copy of it, less that site's energy. A structure counts as rearranged, and not as a site, if an atom of the slab has left its place, or if the adatom lies over 2 Å below where it would touch the slab from above (by covalent radii). In an exchange the adatom takes a surface atom's place, and that atom becomes the adatom. Its barrier also counts from the lowest site.", "doubts": ["Some of these results are doubtful; see the notes after them."], "energies_eV": {"barrier for hopping, in the easiest direction": {"PBEsol": 0.969, "r²SCAN+rVV10": 0.049, "RPBE": 0.628}, "barrier for exchange with a surface atom": {"PBEsol": 1.373, "r²SCAN+rVV10": 0.744, "RPBE": 1.096}, "adsorption energy": {"PBEsol": -5.619, "r²SCAN+rVV10": -4.012, "RPBE": -3.899}}, "agreement_between_methods": ["The barrier for hopping spans 0.920 eV among these 3 methods, or 168% of their mean size.", "The adsorption energy spans 1.720 eV among these 3 methods, or 38% of their mean size.", "Of the easiest hop and exchange, the easiest hop is lower in PBEsol, r²SCAN+rVV10 and RPBE.", "They agree on the sign of each energy that more than one of them gives."], "rates_per_second": {"about": "At 25, 100, 250 and 400 °C, for crossing one copy of that saddle from the site that its barrier counts from, by transition-state theory with no tunnelling or recrossing. Every method takes PBEsol's prefactors, which treat the adatom alone, on a held slab, as a quantum harmonic oscillator. The prefactors haven't been checked against measurements, and an error of 0.1 eV in a barrier changes a rate 49-fold at 25 °C and 5.6-fold at 400 °C.", "hopping, in the easiest direction": {"prefactor": "1.8e12, 1.8e12, 1.7e12, 1.7e12 (from vibrations of 1.2, 3.4 and 7.8 THz at the site, and 3.4 and 5.7 THz across the saddle)", "note": "The barrier is under 3 kT from 25 °C in r²SCAN+rVV10. The motion is then no longer by separate hops, and the rate is only a scale.", "PBEsol": "7.4e-5, 1.4e-1, 8.0e2, 9.6e4", "r²SCAN+rVV10": "2.6e11, 3.8e11, 5.9e11, 7.4e11", "RPBE": "4.3e1, 5.8e3, 1.6e6, 3.4e7", "fastest_over_slowest": "3.6e15, 2.7e12, 7.3e8, 7.7e6"}, "exchange with a surface atom": {"prefactor": "1.8e12, 1.8e12, 1.7e12, 1.7e12 (assumed to be that for hopping in the easiest direction, so these rates may be tenfold off or more)", "PBEsol": "1.1e-11, 5.0e-7, 1.0e-1, 9.1e1", "r²SCAN+rVV10": "4.7e-1, 1.6e2, 1.2e5, 4.7e6", "RPBE": "5.3e-7, 2.8e-3, 4.8e1, 1.1e4", "fastest_over_slowest": "4.3e10, 3.1e8, 1.1e6, 5.1e4"}}, "routes_in_PBEsol": {"barrier for hopping, in the easiest direction": "Routes of this height span the whole plane. On the corrected potential one of them has 4 moves, of 0.7, 3.4, 0.7 and 0.9 Å, and advances by (-2.5, 4.4) Å.", "barrier for exchange with a surface atom": "On the corrected potential the Cu atom that is pushed out ends 2.2 Å from where the adatom was."}, "sites_and_saddles_in_PBEsol": {"lowest site": {"place": "0.4 Å from a bridge", "nearest_neighbours_A": "1 Cr at 1.95", "height_over_the_clean_slab's_outermost_atom_A": 1.51, "most_displaced_atom_of_the_slab": "Cr, by 0.23 Å", "adatom's_Bader_charge_e": -0.16, "adatom's_Hirshfeld_moment_muB_along_the_top_layer's": -0.01, "change_in_the_work_function_eV": -0.35, "atoms_around_the_adatom_A": "Ru 0.00 0.00 0.00; Cr -0.50 -0.76 -1.73; Cu 0.82 1.55 -1.70; Cu 2.04 -0.68 -1.57; Cu -1.68 1.47 -1.56; Cu 0.79 -2.87 -1.63; Cu -2.97 -0.69 -1.64; Cu -1.74 -2.87 -1.65; Cu -0.47 0.77 -3.73; Cu 3.33 1.50 -1.66; Cu 0.81 -1.42 -3.72; Cu -0.47 3.69 -1.65"}, "saddle of the hop": {"energy_over_the_lowest_site_eV": 0.969, "place": "0.4 Å from an hcp hollow (above an atom of the second layer)", "nearest_neighbours_A": "1 Cu at 2.31, 2 Cu at 2.44", "height_over_the_clean_slab's_outermost_atom_A": 1.54, "most_displaced_atom_of_the_slab": "Cu, by 0.33 Å", "adatom's_Bader_charge_e": -0.23, "adatom's_Hirshfeld_moment_muB_along_the_top_layer's": -1.46, "change_in_the_work_function_eV": -0.35, "adatom's_rough_share_of_the_motion_along_the_path": 0.65, "atoms_around_the_adatom_A": "Ru 0.00 0.00 0.00; Cu -1.09 0.63 -1.93; Cu 1.70 0.48 -1.69; Cu 0.43 -1.71 -1.69; Cr -2.03 -1.57 -1.29; Cr 0.34 2.54 -1.29; Cr 2.93 -1.69 -1.49; Cu 0.36 -0.21 -3.75; Cu -3.48 0.51 -1.71; Cu -2.18 2.76 -1.71"}, "saddle of the exchange": {"energy_over_the_lowest_site_eV": 1.373, "nearest_neighbours_A": "1 Cr at 1.95", "height_over_the_clean_slab's_outermost_atom_A": 1.35, "most_displaced_atom_of_the_slab": "Cu, by 2.08 Å, with its neighbours 1 Cu at 2.28, 1 Ru at 2.42, 1 Cu at 2.47, 1 Cr at 2.61 Å", "adatom's_Bader_charge_e": -0.13, "adatom's_Hirshfeld_moment_muB_along_the_top_layer's": -0.13, "change_in_the_work_function_eV": -0.24, "adatom's_rough_share_of_the_motion_along_the_path": 0.49, "atoms_around_the_adatom_A": "Ru 0.00 0.00 0.00; Cr 1.17 0.40 -1.51; Cu -1.82 1.59 0.13; Cu -0.12 -1.84 -1.57; Cu -0.13 2.52 -1.42; Cu 2.43 -1.74 -1.48; Cu -2.59 -1.81 -1.51; Cu -0.12 -0.33 -3.55; Cu 2.40 2.55 -1.50; Cr -3.67 0.43 -1.30; Cu 3.73 0.39 -1.50; Cu 1.13 1.85 -3.55; Cu -2.72 2.73 -1.64; Cu -1.37 1.82 -3.51"}, "end of the exchange": {"nearest_neighbours_A": "1 Cr at 2.40, 1 Cr at 2.41, 1 Cu at 2.42, 4 Cu at 2.54, 1 Cu at 2.56, 2 Cu at 2.63", "height_over_the_clean_slab's_outermost_atom_A": -0.13, "most_displaced_atom_of_the_slab": "Cu, by 2.41 Å, with its neighbours 2 Cu at 2.38, 1 Ru at 2.42 Å", "place": "in the place of the atom that it pushed out", "adatom's_Bader_charge_e": -0.43, "adatom's_Hirshfeld_moment_muB_along_the_top_layer's": -0.38, "change_in_the_work_function_eV": -0.21, "atoms_around_the_adatom_A": "Ru 0.00 0.00 0.00; Cr -2.40 0.03 0.18; Cr 2.40 0.03 0.18; Cu 0.00 1.56 1.84; Cu -1.26 -2.20 0.01; Cu 1.26 -2.20 0.01; Cu -1.27 -0.70 -2.08; Cu 1.27 -0.70 -2.08; Cu 0.00 1.50 -2.08; Cu -1.29 2.29 -0.02; Cu 1.29 2.29 -0.02; Cu 0.00 -2.89 -2.05; Cu -2.51 1.49 -2.05; Cu 2.51 1.49 -2.05"}}, "in_the_other_searches": {"r²SCAN+rVV10": {"lowest site": {"place": "an fcc hollow (above no atom of the second layer)", "nearest_neighbours_A": "1 Cr at 2.13, 2 Cu at 2.45", "size_of_the_adatom's_moment_muB": 1.85}, "saddle of the easiest hop": {"place": "a bridge", "nearest_neighbours_A": "1 Cr at 2.37, 2 Cu at 2.39", "size_of_the_adatom's_moment_muB": 2.02}}}, "clean_surface": {"work_function_eV": {"PBEsol": 4.72, "r²SCAN+rVV10": 4.65, "RPBE": 4.41}, "top_layer's_d_band_centre_from_the_Fermi_level_eV": {"PBEsol": {"Cr": 0.4, "Cu": -2.69}}, "largest_Hirshfeld_moment_of_an_atom_muB": {"PBEsol": 3.6, "r²SCAN+rVV10": 3.91, "RPBE": 3.83}}, "free_atom": {"moment_muB": {"PBEsol": 4.0, "r²SCAN+rVV10": 4.0, "RPBE": 4.0}}, "notes_on_the_results": {"doubts": ["The search in PBEsol and r²SCAN+rVV10 ended with a site or path that DFT hadn't converged and that might change a barrier.", "The search met a structure in which the atom has gone beneath the surface, or displaced or reacted with its atoms, and which is 1.25 eV lower in r²SCAN+rVV10. So any barriers are those of a metastable adatom, and the barrier to that structure, which wasn't calculated, may be lower.", "The separate search in r²SCAN+rVV10 gave a lower barrier for hopping in the easiest direction. Its saddle isn't quite PBEsol's, so the difference may be a missed path's, and not the functional's.", "The separate search in r²SCAN+rVV10 gave a lower barrier for exchange with a surface atom. Its saddle isn't quite PBEsol's, so the difference may be a missed path's, and not the functional's.", "For the lowest site, the program warned in PBEsol that it couldn't confirm the electronic state as the lowest.", "For the lowest site, the program warned in RPBE that it couldn't confirm the electronic state as the lowest.", "The methods give the adatom unlike spins at its lowest site, with 0.0 μB in PBEsol, 1.9 μB in r²SCAN+rVV10 and 0.1 μB in RPBE."]}, "run_times": ["r²SCAN+rVV10 relaxation of a bulk metal in the DFT code (1 atoms): 8 s on 8 vCPUs (AMD EPYC).", "r²SCAN+rVV10 relaxation of a clean slab (64 atoms): 335 s on 16 vCPUs (AMD EPYC).", "PBEsol relaxation of a bulk metal in the DFT code (1 atoms): 7 s on 8 vCPUs (AMD EPYC).", "PBEsol relaxation of a clean slab, 2 runs (64 atoms): 41 to 304 s each on 16 vCPUs (Intel Xeon).", "search for sites and paths on the learned potential PET-OMat-S v1.0.0 (65 atoms): 210 s on 8 vCPUs (AMD EPYC).", "PBEsol single points that steer the search in the DFT code, 12 runs (65 atoms): 212 to 591 s each on 16 vCPUs (AMD EPYC, Intel Xeon, Intel Xeon 6975P-C).", "search for sites and paths on the learned potential PET-OMat-S v1.0.0, corrected to the DFT points so far, 22 runs (65 atoms): 138 to 582 s each on 8 vCPUs (AMD EPYC, Intel Xeon).", "PBEsol points that settle a minimum, and its search for lower states, in the DFT code, 2 runs (65 atoms): 326 to 1,239 s each on 16 vCPUs (AMD EPYC, Intel Xeon).", "PBEsol points that settle a saddle, and its search for lower states, in the DFT code, 5 runs (65 atoms): 1,034 to 6,211 s each on 16 vCPUs (AMD EPYC, Intel Xeon).", "PBEsol single point of a clean slab, with the search for lower states, in the DFT code (64 atoms): 142 s on 16 vCPUs (AMD EPYC).", "PBEsol states of a free atom in the DFT code (1 atoms): 14 s on 8 vCPUs (AMD EPYC).", "PBEsol single points for the adatom's vibrations in the DFT code, 2 runs (65 atoms): 230 to 259 s each on 16 vCPUs (AMD EPYC).", "r²SCAN+rVV10 single point of a clean slab, with the search for lower states, in the DFT code (64 atoms): 388 s on 16 vCPUs (Intel Xeon).", "r²SCAN+rVV10 states of a free atom in the DFT code (1 atoms): 43 s on 8 vCPUs (AMD EPYC).", "r²SCAN+rVV10 points that settle a minimum, and its search for lower states, in the DFT code, 7 runs (65 atoms): 726 to 6,101 s each on 16 vCPUs (AMD EPYC, AMD EPYC 9755, Intel Xeon, Intel Xeon 6975P-C).", "r²SCAN+rVV10 points that settle a saddle, and its search for lower states, in the DFT code, 16 runs (65 atoms): 1,059 to 24,627 s each on 16 vCPUs (AMD EPYC, AMD EPYC 9755, Intel Xeon, Intel Xeon 6975P-C).", "r²SCAN+rVV10 single points that steer the search in the DFT code, 10 runs (65 atoms): 275 to 1,210 s each on 16 vCPUs (AMD EPYC, AMD EPYC 9755, Intel Xeon, Intel Xeon 6975P-C).", "r²SCAN+rVV10 points that settle a minimum, and its search for lower states, in the DFT code (65 atoms): 212 s on one H100.", "search for sites and paths on the learned potential PET-OMat-S v1.0.0, corrected to the DFT points so far, 2 runs (65 atoms): 546 to 575 s each on 16 vCPUs (AMD EPYC, Intel Xeon).", "r²SCAN+rVV10 single points that steer the search in the DFT code (65 atoms): 31 s on one H100.", "RPBE relaxation of a bulk metal in the DFT code (1 atoms): 6 s on 8 vCPUs (AMD EPYC).", "RPBE relaxation of a clean slab, 2 runs (64 atoms): 44 to 159 s each on 16 vCPUs (AMD EPYC).", "RPBE single point of a clean slab, with the search for lower states, in the DFT code (64 atoms): 139 s on 16 vCPUs (AMD EPYC).", "RPBE states of a free atom in the DFT code (1 atoms): 16 s on 8 vCPUs (AMD EPYC).", "RPBE points that settle a minimum, and its search for lower states, in the DFT code (65 atoms): 1,142 s on 16 vCPUs (Intel Xeon 6975P-C).", "RPBE points that settle a saddle, and its search for lower states, in the DFT code, 2 runs (65 atoms): 534 to 2,990 s each on 16 vCPUs (AMD EPYC, Intel Xeon).", "PBEsol points that settle a minimum, and its search for lower states, in the DFT code (65 atoms): 141 s on one H100.", "RPBE points that settle a minimum, and its search for lower states, in the DFT code (65 atoms): 71 s on one H100."]}